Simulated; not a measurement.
{"formula": "CsLiMnTe2", "space_group": "I-4m2", "property": "effective masses", "method": {"name": "r²SCAN+rVV10 without spin–orbit coupling or phonons, as the bare bands' conductivity masses, averaged over each edge's carriers at 300 K", "program": "The DFT code and BoltzTraP2 26.3.1", "known_error": "We have no test on magnets, whose masses depend strongly on the functional."}, "notes": ["A carrier's mass is the harmonic mean over directions.", "The distance to the next band is the least at one k-point, among the states within 0.1 eV of the edge.", "The masses are averaged over magnetic domains.", "Spin–orbit coupling on its heavy atoms can change the masses markedly.", "The moments are held in their order, which a real crystal may have lost at 300 K. Another order, even of nearly the same energy, can halve or double a heavy mass.", "The remaining notes are on the crystal's structure and ground state.", "Without a U, the gap in r²SCAN+rVV10 of a compound with moments on an open d shell can be several times too narrow.", "r²SCAN+rVV10 can choose the wrong magnetic order, or give one to a crystal that really has none."], "structure": {"cell": {"a": 4.539, "c": 15.416}, "sites": [["Cs", "2a", 0, 0, 0], ["Li", "2c", 0, 0.5, 0.25], ["Mn", "2d", 0, 0.5, 0.75], ["Te", "4e", 0, 0, 0.3514]], "relaxed_in": "r²SCAN+rVV10", "starting_structure": "a calculated one, made by putting other elements into a structure from the Materials Project or the Crystallography Open Database and relaxing it with the learned potential PET-OMat"}, "values": {"electron_mass_mₑ": 1.5, "electron_masses_by_direction_mₑ": {"in the ab plane": 1.1, "along c": 4.7}, "electron_density_of_states_mass_mₑ": 2.5, "effective_density_of_conduction_states_at_300_K_per_cm3": 1e+20, "distance_to_the_next_conduction_band_of_its_spin_eV": 0.0, "hole_mass_mₑ": 0.87, "hole_masses_by_direction_mₑ": {"in the ab plane": 1.3, "along c": 0.52}, "hole_density_of_states_mass_mₑ": 0.9, "effective_density_of_valence_states_at_300_K_per_cm3": 2.1e+19, "distance_to_the_next_valence_band_of_its_spin_eV": 0.38}, "ground_state": {"method": "r²SCAN+rVV10", "program": "dft", "energy_above_hull_meV_per_atom": 0, "magnetic_order": "antiferromagnetic"}, "notes_on_the_results": {"notes": ["The magnetic cell is twice as large as the crystal's primitive cell. That folds the bands, so the next band can be the same one, brought from another wavevector."]}, "run_times": {"this_property": ["r²SCAN+rVV10 single point with band energies, 7 runs (10 atoms, 120 k-points, spin-polarised): from 11 s (bands at 1 k-point) to 85 s (bands at 320 k-points) on 16 vCPUs (Intel Xeon), summing to 5.1 min.", "BoltzTraP2, band interpolation and Boltzmann transport (10 atoms, 12 bands, 498 irreducible k-points): 15 s on 4 vCPUs (AMD EPYC).", "Together these used 82 vCPU-minutes."]}}